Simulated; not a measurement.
{"material": "HfO2 with Ti on 6.25% of the cation sites, as a (001) film at -2% biaxial strain", "wanted": "its permittivity, stiffness and piezoelectric constants", "series": ["Fluorite oxides with 2 Ti on cation sites, in a cell of 32 formula units, as a (001) film at -2% strain: the host changes", "HfO2 with 2 X on cation sites, in a cell of 32 formula units, as a (001) film at -2% strain: the element X changes", "HfO2 with 2 Ti on cation sites, in a cell of 32 formula units, as a (001) film: the strain changes", "HfO2 with n Ti on cation sites, in a cell of 32 formula units, as a (001) film at -2% strain: the number n changes"], "method": "Plane-wave PAW DFT in our DFT code, at 0 K, in a neutral periodic cell of 32 formula units, Hf30Ti2O64, with a smooth cutoff centred at 570 eV (510 in HSE06). Structures were searched with the learned potential PET-MAD, and relaxed on the forces of r²SCAN+rVV10. The cations are in one fixed quasi-random arrangement. The search for the tetragonal phase leans against forms in which Hf and Zr lose their eighth bond, so such a form can lie lower. The film is a bulk cell with no surfaces, whose plane is held at this strain from the same composition's stress-free polar phase (positive is tensile). It can stretch and shear out of that plane. The other phases are clamped to that plane, each in the lowest of the orientations that fit it best. One that wasn't found may last in an orientation that fits less well. Values in r²SCAN, PBEsol and LDA are each relaxed again in that functional, on its own lattice. Gaps are between the last filled and the first empty level on four k-points that include Γ, after a search for lower electronic states, and HSE06's are on the r²SCAN+rVV10 structures. Optical permittivities and Born charges are by perturbation theory, on k-points that our DFT code refines. The ions' harmonic response, the stiffness and the Berry phases are by finite differences on the k-point (¼, ¼, ¼).", "definitions": "Permittivities are relative and at fixed strain, stiffnesses are at fixed field, and piezoelectric constants are the proper ones. All are those of one domain, with no part from moving walls, hopping defects or a change of phase. Axes 1, 2 and 3 are x, y and z, which lie along or near each cell's a, b and c. In the polar phase a is the long axis, and c points along the polarisation as counted from the fluorite structure. The tetragonal phase has a cell like the fluorite's, and its fourfold axis is that of its largest shift, which is usually a. d33f is along the normal of the film, with the plane across it clamped. A mean is a third of the trace. Stiffnesses are the slopes of the stress in the strained state, and C13 is that of σ3. The effective polar frequency is that at which one vibration with all the Born charges' strength would give the ions' part of the permittivity. The shifts are means along axis 3, for a field or a strain along it, and linearity is tested only there. Coordinations are Hoppe's effective ones.", "known_errors": ["Mean errors of r²SCAN+rVV10 against measurements at room temperature, with marks that were set beforehand: monoclinic and polar fluorites' static permittivity, 17% on 4 values (mark 25%); bulk yttria-stabilised zirconia's static permittivity, 21% on 4 values (mark 20%) and 44% on 1 change with doping, which misses; doped tetragonal and cubic films' static permittivity, 41% on 6 values (mark 25%), which misses; yttria-stabilised zirconia's optical permittivity, 9% on 1 value (mark 10%).", "For HfO2 and its alloys alone, the sizes were off by these amounts: static permittivity −31 to +145% (8 values).", "For ZrO2 and its alloys alone, the sizes were off by these amounts: static permittivity −11 to +27% (6 values); optical permittivity +9% (1 value).", "Laboratories differ by up to about half on these permittivities. Stiffnesses, piezoelectric constants, strained films and uncompensated vacancies weren't checked against measurements.", "Against denser k-meshes, in one or two doped cells, the semilocal permittivities, stiffnesses and e33 moved by 0.2% at most, and the shears' e by under 2%, but the one k-point splits tetragonal HfO2's two equal principal values by up to 6%.", "In 16 polar cells VASP, along our DFT code's patterns of shifts, differed on average by 2.9% in the ions' part of ε33, 3.7% in e33 and 0.6% in C33.", "In 3 doped hafnias, the standard deviation between two or three quasi-random arrangements was 0 to 2% in the monoclinic phase's mean static permittivity, 1 to 5% in the polar one's, 18 to 39% in the tetragonal one's and 7 to 43% in e33.", "In 5 doped zirconias, the standard deviation between two or three quasi-random arrangements was 0 to 1% in the monoclinic phase's mean static permittivity, 1 to 10% in the polar one's, 2 to 7% in the tetragonal one's and 3 to 32% in e33."], "doubts": ["Some of these results are doubtful; see the notes after them."], "phases": {"polar orthorhombic (Pca2₁)": {"mean_static_permittivity": {"r²SCAN+rVV10": 21.0, "r²SCAN": 21.7, "PBEsol": 22.3, "LDA": 21.1}, "static_permittivity_normal_to_the_film": {"r²SCAN+rVV10": 21.9, "r²SCAN": 22.6, "PBEsol": 22.7, "LDA": 21.3}, "static_permittivity_11_22_33": {"r²SCAN+rVV10": [18.8, 22.3, 21.9], "r²SCAN": [19.4, 23.1, 22.6], "PBEsol": [20.0, 24.2, 22.7], "LDA": [19.0, 23.1, 21.3]}, "mean_optical_permittivity": {"r²SCAN+rVV10": 4.89, "r²SCAN": 4.86, "PBEsol": 5.31, "LDA": 5.33}, "e33_C_per_m2": {"r²SCAN+rVV10": -0.76, "r²SCAN": -0.64, "PBEsol": -0.69, "LDA": -0.86}, "e31_C_per_m2": {"r²SCAN+rVV10": -1.1, "r²SCAN": -1.33, "PBEsol": -1.06, "LDA": -0.86}, "e32_C_per_m2": {"r²SCAN+rVV10": -1.62, "r²SCAN": -1.62, "PBEsol": -1.55, "LDA": -1.5}, "e15_C_per_m2": {"r²SCAN+rVV10": -0.1, "r²SCAN": -0.15, "PBEsol": -0.08, "LDA": -0.03}, "e24_C_per_m2": {"r²SCAN+rVV10": 0.83, "r²SCAN": 0.83, "PBEsol": 0.88, "LDA": 0.9}, "d33f_pm_per_V": {"r²SCAN+rVV10": -1.75, "r²SCAN": -1.47, "PBEsol": -1.66, "LDA": -1.96}, "C11_C22_C33_GPa": {"r²SCAN+rVV10": [478, 425, 437], "r²SCAN": [458, 424, 436], "PBEsol": [455, 405, 418], "LDA": [491, 425, 437]}, "C23_C13_C12_GPa": {"r²SCAN+rVV10": [155, 143, 204], "r²SCAN": [152, 134, 192], "PBEsol": [150, 140, 197], "LDA": [161, 157, 217]}, "C44_C55_C66_GPa": {"r²SCAN+rVV10": [101, 109, 159], "r²SCAN": [99, 103, 154], "PBEsol": [92, 101, 150], "LDA": [97, 110, 160]}, "gap_eV": {"r²SCAN+rVV10": 3.41, "r²SCAN": 3.4, "PBEsol": 3.02, "LDA": 3.03, "HSE06": 4.71}, "lattice_constants_A": {"r²SCAN+rVV10": [5.118, 4.899, 5.094], "r²SCAN": [5.137, 4.911, 5.107], "PBEsol": [5.114, 4.899, 5.095], "LDA": [5.067, 4.859, 5.053]}, "what_explains_them_in_r²SCAN+rVV10": {"angles_deg": [90.2, 90.0, 90.0], "volume_per_cation_site_A3": 31.93, "density_g_per_cm3": 10.523, "by_element": {"Ti": {"coordination": 6.4, "bond_A": 2.02, "bader_charge_e": 2.36, "mean_born_charge_e": 5.17, "shift_against_O_pm_per_MV_per_cm": 0.79, "shift_against_O_pm_per_percent_of_strain": -0.68}, "Hf": {"coordination": 6.8, "bond_A": 2.113, "bader_charge_e": 2.72, "mean_born_charge_e": 5.24, "shift_against_O_pm_per_MV_per_cm": 0.65, "shift_against_O_pm_per_percent_of_strain": -0.73}, "O": {"coordination": 3.4, "bond_A": 2.104, "bader_charge_e": -1.35, "mean_born_charge_e": -2.62}}, "mean_stress_in_the_plane_GPa": -10.4, "anions'_mean_polar_shift_A": 0.302, "effective_polar_frequency_per_cm": 324, "ions'_part_of_the_permittivity_33": {"linear": 17.1, "between fields of ±1 MV/cm": 17.1}, "with_the_ions_clamped": {"e33_C_per_m2": 0.68, "C33_GPa": 470}, "ions'_part_of_e33_C_per_m2": {"linear": -1.44, "between strains of ±0.5%": -1.44}}}, "tetragonal (P4₂/nmc)": {"orientation": "It has its fourfold axis along the film's normal.", "mean_static_permittivity": {"r²SCAN+rVV10": 28.4, "r²SCAN": 28.8, "PBEsol": 29.6, "LDA": 30.9}, "static_permittivity_normal_to_the_film": {"r²SCAN+rVV10": 18.3, "r²SCAN": 18.4, "PBEsol": 19.6, "LDA": 19.6}, "static_permittivity's_principal_values": {"r²SCAN+rVV10": [18.2, 30.2, 36.8], "r²SCAN": [18.4, 30.1, 37.8], "PBEsol": [19.5, 31.5, 37.7], "LDA": [19.4, 31.3, 41.9]}, "mean_optical_permittivity": {"r²SCAN+rVV10": 4.79, "r²SCAN": 4.76, "PBEsol": 5.2, "LDA": 5.24}, "gap_eV": {"r²SCAN+rVV10": 3.86, "r²SCAN": 3.86, "PBEsol": 3.44, "LDA": 3.44, "HSE06": 5.19}, "lattice_constants_A": {"r²SCAN+rVV10": [5.118, 4.899, 5.24], "r²SCAN": [5.137, 4.911, 5.26], "PBEsol": [5.114, 4.899, 5.235], "LDA": [5.067, 4.859, 5.174]}, "share_of_Hf_and_Zr_with_eight_bonds_of_those_that_vacancies_allow": {"r²SCAN+rVV10": 0.27, "r²SCAN": 0.27, "PBEsol": 0.27, "LDA": 0.43}, "what_explains_them_in_r²SCAN+rVV10": {"angles_deg": [87.1, 89.6, 90.0], "volume_per_cation_site_A3": 32.8, "density_g_per_cm3": 10.244, "by_element": {"Ti": {"coordination": 4.7, "bond_A": 1.899, "bader_charge_e": 2.34, "mean_born_charge_e": 5.15, "shift_against_O_pm_per_MV_per_cm": 0.55}, "Hf": {"coordination": 6.5, "bond_A": 2.113, "bader_charge_e": 2.73, "mean_born_charge_e": 5.23, "shift_against_O_pm_per_MV_per_cm": 0.51}, "O": {"coordination": 3.2, "bond_A": 2.1, "bader_charge_e": -1.35, "mean_born_charge_e": -2.61}}, "mean_stress_in_the_plane_GPa": -5.6, "anions'_mean_tetragonal_shift_along_a_b_c_A": [0.0, 0.02, 0.32], "effective_polar_frequency_per_cm": 263, "ions'_part_of_the_permittivity_33": {"linear": 13.7, "between fields of ±1 MV/cm": 13.7}}}, "monoclinic (P2₁/c)": {"orientation": "It has its long axis (when stress-free) along the film's normal and its twofold axis in the film's plane.", "mean_static_permittivity": {"r²SCAN+rVV10": 17.6, "r²SCAN": 18.0, "PBEsol": 18.5, "LDA": 17.7}, "static_permittivity_normal_to_the_film": {"r²SCAN+rVV10": 15.0, "r²SCAN": 15.3, "PBEsol": 15.5, "LDA": 14.8}, "static_permittivity's_principal_values": {"r²SCAN+rVV10": [14.4, 18.7, 19.7], "r²SCAN": [14.7, 19.3, 20.1], "PBEsol": [15.1, 19.6, 20.8], "LDA": [14.4, 18.7, 19.9]}, "mean_optical_permittivity": {"r²SCAN+rVV10": 4.75, "r²SCAN": 4.71, "PBEsol": 5.14, "LDA": 5.17}, "gap_eV": {"r²SCAN+rVV10": 3.51, "r²SCAN": 3.48, "PBEsol": 3.09, "LDA": 3.1, "HSE06": 4.79}, "lattice_constants_A": {"r²SCAN+rVV10": [5.118, 4.899, 5.315], "r²SCAN": [5.137, 4.911, 5.345], "PBEsol": [5.114, 4.899, 5.329], "LDA": [5.067, 4.859, 5.276]}, "what_explains_them_in_r²SCAN+rVV10": {"angles_deg": [98.0, 90.0, 90.0], "volume_per_cation_site_A3": 32.98, "density_g_per_cm3": 10.186, "by_element": {"Ti": {"coordination": 5.9, "bond_A": 2.0, "bader_charge_e": 2.35, "mean_born_charge_e": 5.13, "shift_against_O_pm_per_MV_per_cm": 0.57}, "Hf": {"coordination": 6.7, "bond_A": 2.106, "bader_charge_e": 2.71, "mean_born_charge_e": 5.18, "shift_against_O_pm_per_MV_per_cm": 0.39}, "O": {"coordination": 3.4, "bond_A": 2.099, "bader_charge_e": -1.35, "mean_born_charge_e": -2.59}}, "mean_stress_in_the_plane_GPa": -9.7, "effective_polar_frequency_per_cm": 359, "ions'_part_of_the_permittivity_33": {"linear": 10.4, "between fields of ±1 MV/cm": 10.4}}}}, "changes": {"from": "HfO2 with Ti on 6.25% of the cation sites, as a (001) film at 0% biaxial strain", "the polar phase's static permittivity normal to the film": {"r²SCAN+rVV10": -1.7, "r²SCAN": -2.5, "PBEsol": -1.8, "LDA": -1.1, "methods_agree_on_the_sign": "yes"}, "the polar phase's e33, in C/m²": {"r²SCAN+rVV10": 0.81, "r²SCAN": 1.0, "PBEsol": 0.81, "LDA": 0.66, "methods_agree_on_the_sign": "yes"}, "the polar phase's d33 with its plane clamped, in pm/V": {"r²SCAN+rVV10": 2.19, "r²SCAN": 2.72, "PBEsol": 2.27, "LDA": 1.85, "methods_agree_on_the_sign": "yes"}, "the monoclinic phase's static permittivity normal to the film, with its long axis (when stress-free) along the film's normal and its twofold axis in the film's plane": {"r²SCAN+rVV10": -0.3, "r²SCAN": -0.5, "PBEsol": -0.5, "LDA": -0.3, "methods_agree_on_the_sign": "yes"}}, "r²SCAN+rVV10_structure_of_the_polar_phase": {"cell_A": [[10.235, 0.0, 0.0], [0.0, 9.797, 0.0], [-0.001, -0.038, 10.188]], "fractional_positions": {"Ti": "0.9813 0.9931 0.0005; 0.7687 0.4933 0.7499", "Hf": "0.9827 0.9901 0.5002; 0.0152 0.7610 0.7519; 0.0166 0.7605 0.2488; 0.9814 0.4892 0.9977; 0.9822 0.4911 0.5024; 0.0136 0.2591 0.7495; 0.0163 0.2588 0.2504; 0.7683 0.9893 0.7523; 0.7680 0.9909 0.2478; 0.7363 0.7591 0.9998; 0.7337 0.7588 0.5000; 0.7675 0.4894 0.2507; 0.7336 0.2594 0.9978; 0.7343 0.2623 0.5031; 0.4841 0.9886 0.9986; 0.4841 0.9908 0.5000; 0.5163 0.7573 0.7475; 0.5171 0.7591 0.2498; 0.4837 0.4897 0.0000; 0.4837 0.4901 0.5007; 0.5186 0.2622 0.7507; 0.5175 0.2594 0.2504; 0.2661 0.9906 0.7512; 0.2666 0.9892 0.2495; 0.2306 0.7617 0.0009; 0.2330 0.7599 0.5001; 0.2656 0.4902 0.7504; 0.2663 0.4894 0.2483; 0.2332 0.2565 0.9975; 0.2333 0.2600 0.4999", "O": "0.8706 0.8517 0.8756; 0.8801 0.8523 0.6248; 0.8692 0.8523 0.3736; 0.8845 0.8557 0.1208; 0.9312 0.5842 0.8121; 0.8117 0.5859 0.5719; 0.9352 0.5877 0.3189; 0.8150 0.5871 0.0691; 0.8646 0.3566 0.8707; 0.8788 0.3550 0.6269; 0.8707 0.3513 0.3752; 0.8811 0.3494 0.1228; 0.9372 0.0863 0.8237; 0.8155 0.0890 0.5707; 0.9364 0.0865 0.3173; 0.8187 0.0830 0.0602; 0.6203 0.8911 0.8736; 0.6312 0.8986 0.6250; 0.6206 0.8985 0.3740; 0.6321 0.8965 0.1237; 0.6893 0.6523 0.8097; 0.5617 0.6662 0.5619; 0.6862 0.6625 0.3158; 0.5650 0.6634 0.0639; 0.6217 0.3990 0.8749; 0.6341 0.4032 0.6303; 0.6207 0.3981 0.3770; 0.6307 0.3974 0.1254; 0.6849 0.1608 0.8173; 0.5642 0.1665 0.5655; 0.6878 0.1639 0.3157; 0.5664 0.1611 0.0669; 0.3683 0.8512 0.8745; 0.3803 0.8523 0.6255; 0.3704 0.8516 0.3752; 0.3805 0.8516 0.1248; 0.4358 0.5859 0.8154; 0.3133 0.5867 0.5668; 0.4362 0.5854 0.3150; 0.3131 0.5864 0.0651; 0.3692 0.3518 0.8753; 0.3807 0.3524 0.6255; 0.3699 0.3521 0.3750; 0.3806 0.3504 0.1243; 0.4371 0.0867 0.8163; 0.3135 0.0861 0.5653; 0.4365 0.0863 0.3159; 0.3147 0.0853 0.0650; 0.1150 0.9024 0.8800; 0.1294 0.8983 0.6270; 0.1201 0.8982 0.3757; 0.1281 0.8990 0.1247; 0.1833 0.6640 0.8171; 0.0633 0.6646 0.5663; 0.1863 0.6638 0.3149; 0.0638 0.6602 0.0669; 0.1177 0.3969 0.8741; 0.1298 0.3982 0.6249; 0.1192 0.3983 0.3746; 0.1294 0.3915 0.1228; 0.1871 0.1659 0.8118; 0.0629 0.1643 0.5651; 0.1862 0.1637 0.3138; 0.0614 0.1512 0.0606"}}, "notes_on_the_results": {"doubts": ["In every method the tetragonal cell has distorted with the cell's own period, and only 27 to 43% of the Hf and Zr that could have eight bonds keep them. That can halve its permittivity."]}, "run_times": ["one phase's search with PET-MAD, and its r²SCAN+rVV10 relaxations in our DFT code, 3 runs (96 atoms): 227 to 421 s each on 4 vCPUs (AMD EPYC).", "one phase's search with PET-MAD, and its r²SCAN+rVV10 relaxations in our DFT code, 3 runs (96 atoms): 167 to 474 s each on 8 vCPUs (AMD EPYC).", "one phase's r²SCAN+rVV10 relaxations in our DFT code as a clamped film, with starts and steps from PET-MAD, 3 runs (96 atoms): 207 to 373 s each on 8 vCPUs (AMD EPYC, Intel Xeon).", "r²SCAN+rVV10 relaxations and responses to fields and strains, for 3 phases, in our DFT code (96 atoms): 2,974 s on 16 vCPUs (AMD EPYC).", "the phases relaxed again in r²SCAN, in our DFT code, with steps from PET-MAD (96 atoms): 217 s on 8 vCPUs (Intel Xeon).", "r²SCAN relaxations and responses to fields and strains, for 3 phases, in our DFT code (96 atoms): 1,538 s on 16 vCPUs (AMD EPYC).", "the phases relaxed again in PBEsol, in our DFT code, with steps from PET-MAD (96 atoms): 178 s on 8 vCPUs (Intel Xeon).", "PBEsol relaxations and responses to fields and strains, for 3 phases, in our DFT code (96 atoms): 2,616 s on 16 vCPUs (Intel Xeon).", "the phases relaxed again in LDA, in our DFT code, with steps from PET-MAD (96 atoms): 184 s on 8 vCPUs (AMD EPYC).", "LDA relaxations and responses to fields and strains, for 3 phases, in our DFT code (96 atoms): 2,912 s on 16 vCPUs (Intel Xeon).", "HSE06 single points in our DFT code, with a search for lower electronic states (96 atoms): 1,928 s on 16 vCPUs (Intel Xeon)."]}